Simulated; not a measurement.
{"formula": "PtSnTe", "space_group": "Pca2_1", "property": "point defect", "of": {"defect": "O on Te's site"}, "method": {"name": "HSE06 supercell at one k-point, with the atoms held where r²SCAN left them after a search in PBEsol, and corrected for its size", "program": "VASP 6.6.1, with our DFT code for the band gap and the permittivities, and pydefect 0.10.1 for the correction", "known_error": "This sort of defect wasn't checked systematically, but donors' levels deeper than 0.1 eV were 0.3 eV from measured ones on average, and anion vacancies' 0.5 eV; those tests had no host whose gap r²SCAN closes."}, "notes": ["Charges from +2 to −2 were calculated, in a supercell of 48 atoms whose images lie 11.3 Å apart. There, at one mean-value k-point, away from Γ, VASP relaxed 17 defect structures with PBEsol, and then, with r²SCAN, the best at each charge that the defect held. A relaxation stops, often at its first step in the second functional, once it is predicted to gain under 4 meV more in the first or 8 meV in the second, and that gain is counted. One that runs out of steps may have up to 50 meV left. The size correction (after Kumagai and Oba) uses a static permittivity of 29 to 30 by axis, from our DFT code's perturbation theory with r²SCAN. That functional gives this crystal a direct gap of only 0.25 eV, so the permittivity is a rough one, from a coarse k-mesh that avoids the points of high symmetry.", "An electron that might trap itself beside it wasn't sought. Only the nearest neighbours are listed, so longer bonds may be left out."], "caution": "Some of these results are doubtful; see the notes after them.", "values": {"host_band_gap_eV": 0.17, "stable_charges": [0], "transition_levels": []}, "structure": {"cell": {"a": 6.542, "b": 6.567, "c": 6.528}, "sites": [["Pt", "4a", 0.0043, 0.2452, 0], ["Sn", "4a", 0.1286, 0.1189, 0.37], ["Te", "4a", 0.1247, 0.6287, 0.1229]], "relaxed_in": "r²SCAN", "starting_structure": "a calculated one from the Materials Cloud three-dimensional crystals database, as copied in the data set Massive Atomic Diversity"}, "ground_state": {"method": "r²SCAN", "program": "our DFT code", "energy_above_hull_meV_per_atom": 0, "magnetic_order": "none"}, "notes_on_the_results": {"notes": ["VASP then ran HSE06 on one of the defect's structures and on the perfect cell, with the atoms held. Those are the states that were stable in r²SCAN or might become so, and the hybrid hasn't tested any other charge. The valence-band top is the perfect cell's highest level, moved by r²SCAN's step from its k-point to the true top, and the gap of 0.2 eV is HSE06's by our DFT code. Spin–orbit coupling is left out, and may narrow that gap by up to a few tenths of an eV.", "The defect is neutral at every Fermi level, with no level found in the gap. No positive state was found to be stable in the gap. No negative state was found to be stable in the gap.", "Counting from the valence-band top, the study from r²SCAN's energies, in the same gap, has no level in the gap.", "At a charge of 0, it has 1 Sn at 2.09 Å and 2 Pt at 2.49 to 2.58 Å, where Te had 3 Pt at 2.73 to 2.76 Å and 1 Sn at 2.87 Å (of which 1 Pt is now 3.69 Å away), and lies 0.9 Å off the site.", "Another form of this crystal is 4 meV per atom lower, so this one may be unstable to a distortion that this supercell can't hold.", "The remaining notes are on the crystal's structure and ground state.", "Without spin–orbit coupling, a narrow gap in r²SCAN of a compound of Sb, Te, Hg or Tl can be too wide as well as too narrow."]}, "run_times": {"this_property": ["Our DFT code, r²SCAN single point (12 atoms, 36 k-points): 12 s on 4 vCPUs (AMD EPYC).", "Our DFT code, HSE06 single point with band energies, 3 runs (12 atoms, 54 k-points): from 5.0 min (bands at 6 k-points) to 7.9 min (bands at 9 k-points) on 16 vCPUs (Intel Xeon), summing to 20 min.", "Our DFT code, HSE06 single point (12 atoms, 54 k-points): 2.0 min on 16 vCPUs (Intel Xeon).", "Our DFT code, r²SCAN single point with band energies (12 atoms, 5×5×5 k-mesh, bands at 4 k-points): 37 s on 4 vCPUs (Intel Xeon).", "Our DFT code, r²SCAN DFPT permittivity and Born charges with their ground state (12 atoms, 36 k-points): 6.2 min on 16 vCPUs (Intel Xeon).", "Our DFT code, r²SCAN DFPT Γ-point phonons with their ground state (12 atoms, 36 k-points): 28 min on 16 vCPUs (Intel Xeon).", "pydefect, finite-size charge corrections, 14 runs: 2 to 3 s each on 4 vCPUs, summing to 30 s.", "Its runs, timed or not, include those on the perfect crystal, and the semilocal search for the defect's structures."]}}